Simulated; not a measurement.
{"formula": "PbAcTaO6", "space_group": "P-31c", "property": "effective masses", "method": {"name": "r²SCAN without spin–orbit coupling or phonons, as the bare bands' conductivity masses, averaged over each edge's carriers at 300 K", "program": "The DFT code and BoltzTraP2 26.3.1"}, "notes": ["A carrier's mass is the harmonic mean over directions.", "The distance to the next band is the least at one k-point, among the states within 0.1 eV of the edge.", "Spin–orbit coupling on its heavy atoms can change the masses markedly.", "Coordinates of k are in the reciprocal axes of the conventional cell.", "The remaining notes are on the crystal's structure and ground state.", "The gap in r²SCAN is typically 20 to 30% too narrow, by our tests."], "caution": "Some of these results are doubtful; see the notes after them.", "structure": {"cell": {"a": 5.525, "c": 10.609}, "sites": [["Pb", "2c", "1/3", "2/3", 0.25], ["Ac", "2b", 0, 0, 0], ["Ta", "2d", "2/3", "1/3", 0.25], ["O", "12i", 0.0233, 0.3842, 0.6426]], "relaxed_in": "r²SCAN", "starting_structure": "a calculated one from the Alexandria database"}, "values": {"electron_mass_mₑ": 0.62, "electron_masses_by_direction_mₑ": {"in the ab plane": 0.46, "along c": 2.0}, "electron_density_of_states_mass_mₑ": 0.7, "effective_density_of_conduction_states_at_300_K_per_cm3": 1.5e+19, "conduction_bottom_at": "Γ", "distance_to_the_next_conduction_band_eV": 0.08, "hole_mass_mₑ": 5.4, "hole_masses_by_direction_mₑ": {"in the ab plane": 7.0, "along c": 3.8}, "hole_density_of_states_mass_mₑ": 9.0, "effective_density_of_valence_states_at_300_K_per_cm3": 6.8e+20, "valence_top_at": "near k = (0.66, −0.31, 0.48)", "distance_to_the_next_valence_band_eV": 0.0}, "ground_state": {"method": "r²SCAN", "program": "dft", "energy_above_hull_meV_per_atom": 71, "magnetic_order": "none"}, "notes_on_the_results": {"notes": ["HSE06 puts the valence top at Γ, so the holes' masses may differ from these.", "With spin–orbit coupling the valence top is at Γ, so the holes' masses may differ from these."], "on_the_method": {"known_error": "We have no test on bands as narrow as its holes', whose masses depend strongly on the functional, and whose real carriers often hop as small polarons, while in our tests the electrons' masses of 12 semiconductors were 8% off HSE06's."}}, "run_times": {"this_property": ["r²SCAN single point with band energies, 2 runs (18 atoms, 48 k-points): 16 s (bands at 1 k-point) and 24 s (bands at 35 k-points) on 4 vCPUs (Intel Xeon).", "r²SCAN single point with band energies, 4 runs (18 atoms, 48 k-points): from 26 s (bands at 212 k-points) to 51 s (bands at 320 k-points) on 16 vCPUs (Intel Xeon), summing to 2.3 min.", "BoltzTraP2, band interpolation and Boltzmann transport (18 atoms, 9 bands, 459 irreducible k-points): 6 s on 4 vCPUs (AMD EPYC).", "Together these used 40 vCPU-minutes."]}}